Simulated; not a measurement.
{"material": "amorphous B₀.₆Al₀.₄O₁.₅ on monolayer WSe₂", "family": "amorphous insulators on monolayer channels", "design": {"channel": "WSe2", "host": "B", "guest": "Al", "share": 0.4, "nitrogen": 0}, "what": "one cell of amorphous B₀.₆Al₀.₄O₁.₅", "formula": "Al20B30O75", "method": "Quenched from the melt with the learned potential PET-MAD, which also gave the vibrations, and relaxed with its cell in r²SCAN (our DFT code). The gap with vibrations is from one snapshot, so its difference from the gap at rest is noisy. A gap is at Γ. It passes over one filled level for every 20 anions, and up to as many empty ones that are spread over fewer than ten atoms. The optical permittivity is from r²SCAN in VASP.", "check_against_measurements": {"summary": "This method failed its check, against 20 barriers for holes by photoemission on MoS₂ and WS₂ of one or more layers. A change of insulator was 1.31 eV off (root mean square), where 0.5 was allowed and predicting no change gives 1.28. The values were 1.0 eV off, and the worst, one each of TiO₂ and ZnO, 2.5 eV. Three changes of channel on silica were 0.95 eV off, against 0.57. Six conduction edges by internal photoemission were from 0.4 eV too low to 1.4 eV too high. These figures are from before hydrogen was tethered to the anions in the melt. The channel's gap, which the barrier for electrons subtracts, is unchecked, as are the density, the permittivity and the bonds.", "properties": {}}, "caveats": ["By our own rule, a cell is partly crystallised if its cations' strongest Bragg peak is over half a perfect crystal's. Glassy ones have 0.15 to 0.4 of it, and some lie between.", "The hybrid's gaps of these glasses can miss those of real films by about 2 eV either way. Silica's is 9.9 eV against a measured 8.9 (Afanas'ev and Stesmans, 2000)."], "quench_ps": 14.1, "partly_crystallised": false, "density_g_cm3": 2.271, "optical_permittivity_zz": 2.313, "gap_ev": {"r2scan": 5.387, "hse06": 6.501, "dielectric_dependent_pbe0": 9.077, "dielectric_dependent_pbe0_with_vibrations": 8.819}, "cations": {"Al": {"anions_around": 4.35, "median_bond_angstrom": 1.786}, "B": {"anions_around": 2.967, "median_bond_angstrom": 1.366}}, "largest_force_left_ev_angstrom": 0.026, "structure_from_learned_potential": {"lattice_angstrom": [[11.59, 0.0, 0.0], [0.0, 11.59, 0.0], [0.0, 0.0, 11.59]], "sites_fractional": [["O", 0.6974, 0.8099, 0.1812], ["O", 0.6354, 0.0666, 0.5231], ["O", 0.3181, 0.2523, 0.3388], ["O", 0.5792, 0.1785, 0.9558], ["Al", 0.8674, 0.6257, 0.9972], ["O", 0.2326, 0.2554, 0.9964], ["Al", 0.3523, 0.2798, 0.4875], ["O", 0.6876, 0.287, 0.4597], ["Al", 0.1507, 0.845, 0.803], ["O", 0.3938, 0.8819, 0.4054], ["O", 0.9393, 0.3558, 0.8591], ["O", 0.1331, 0.0112, 0.5722], ["B", 0.0496, 0.9346, 0.5862], ["O", 0.0198, 0.1422, 0.9397], ["Al", 0.7208, 0.4389, 0.1596], ["O", 0.8552, 0.1594, 0.7406], ["Al", 0.9704, 0.2245, 0.8053], ["Al", 0.2359, 0.5752, 0.108], ["Al", 0.7383, 0.867, 0.0527], ["Al", 0.4023, 0.1325, 0.2651], ["B", 0.0785, 0.6372, 0.7068], ["B", 0.6428, 0.0879, 0.637], ["B", 0.9182, 0.8717, 0.7524], ["B", 0.2121, 0.1918, 0.3422], ["O", 0.7156, 0.015, 0.7006], ["Al", 0.0901, 0.0161, 0.2615], ["B", 0.6436, 0.2687, 0.9847], ["O", 0.8046, 0.6492, 0.4963], ["Al", 0.9375, 0.5933, 0.5206], ["O", 0.2108, 0.584, 0.5263], ["O", 0.6179, 0.431, 0.5965], ["B", 0.0974, 0.7303, 0.0048], ["O", 0.9268, 0.4472, 0.4606], ["O", 0.8425, 0.9718, 0.0818], ["B", 0.6316, 0.7534, 0.2543], ["O", 0.2023, 0.041, 0.9269], ["B", 0.9676, 0.3429, 0.5137], ["Al", 0.5038, 0.1525, 0.8244], ["O", 0.3659, 0.0953, 0.129], ["O", 0.8198, 0.4897, 0.0554], ["O", 0.7207, 0.1026, 0.1836], ["O", 0.116, 0.2448, 0.3803], ["B", 0.1663, 0.6786, 0.4761], ["B", 0.4222, 0.6785, 0.2338], ["O", 0.5902, 0.5136, 0.1607], ["O", 0.0974, 0.0872, 0.1202], ["O", 0.9319, 0.2457, 0.4596], ["O", 0.2231, 0.0811, 0.3084], ["O", 0.7865, 0.4429, 0.2957], ["O", 0.4703, 0.4574, 0.0047], ["O", 0.4138, 0.5644, 0.5795], ["Al", 0.2435, 0.1166, 0.0517], ["B", 0.0886, 0.4333, 0.2101], ["O", 0.0372, 0.3448, 0.6074], ["O", 0.3966, 0.5862, 0.1531], ["O", 0.2857, 0.4067, 0.5395], ["O", 0.1175, 0.344, 0.1364], ["O", 0.2551, 0.2017, 0.5744], ["O", 0.2373, 0.4594, 0.0136], ["B", 0.8218, 0.076, 0.1236], ["O", 0.8168, 0.5696, 0.8546], ["B", 0.4603, 0.4346, 0.8883], ["B", 0.3119, 0.5254, 0.5492], ["B", 0.6467, 0.191, 0.1872], ["O", 0.1587, 0.6962, 0.7496], ["B", 0.0078, 0.1881, 0.3901], ["O", 0.1102, 0.143, 0.7672], ["O", 0.9826, 0.0926, 0.3339], ["Al", 0.237, 0.0748, 0.6651], ["O", 0.5789, 0.1669, 0.6958], ["O", 0.8786, 0.9674, 0.8077], ["O", 0.4991, 0.9823, 0.8181], ["O", 0.383, 0.9989, 0.5822], ["O", 0.083, 0.8222, 0.931], ["O", 0.3485, 0.1604, 0.7783], ["O", 0.4977, 0.288, 0.4958], ["B", 0.4917, 0.5179, 0.1019], ["O", 0.4864, 0.5098, 0.8067], ["Al", 0.9907, 0.8143, 0.3799], ["B", 0.1974, 0.3557, 0.0458], ["B", 0.3229, 0.7892, 0.3932], ["B", 0.3291, 0.2779, 0.8039], ["O", 0.4443, 0.076, 0.4027], ["O", 0.5575, 0.1899, 0.2676], ["O", 0.779, 0.7463, 0.9673], ["Al", 0.588, 0.1719, 0.4288], ["B", 0.588, 0.9182, 0.8702], ["O", 0.8628, 0.7571, 0.3333], ["Al", 0.7533, 0.7041, 0.8141], ["O", 0.63, 0.6552, 0.7056], ["O", 0.6324, 0.9387, 0.9711], ["Al", 0.8191, 0.4258, 0.9061], ["O", 0.078, 0.8728, 0.2769], ["O", 0.2425, 0.3444, 0.7654], ["O", 0.034, 0.8883, 0.7064], ["Al", 0.5358, 0.5326, 0.666], ["B", 0.5679, 0.7538, 0.7247], ["O", 0.6923, 0.3468, 0.916], ["Al", 0.184, 0.327, 0.63], ["O", 0.2279, 0.778, 0.4617], ["O", 0.2628, 0.9292, 0.7474], ["B", 0.8941, 0.4337, 0.3329], ["O", 0.8657, 0.7717, 0.7389], ["O", 0.05, 0.6784, 0.4506], ["B", 0.8155, 0.051, 0.749], ["O", 0.517, 0.7387, 0.222], ["B", 0.0049, 0.1304, 0.0592], ["O", 0.9771, 0.8903, 0.5099], ["O", 0.0002, 0.5784, 0.6593], ["O", 0.9857, 0.4158, 0.2668], ["B", 0.6093, 0.3444, 0.522], ["O", 0.0068, 0.6573, 0.0287], ["O", 0.2043, 0.7064, 0.0475], ["B", 0.7787, 0.7066, 0.3961], ["Al", 0.407, 0.9174, 0.7091], ["O", 0.626, 0.8167, 0.8099], ["O", 0.9026, 0.1627, 0.1061], ["O", 0.4287, 0.32, 0.8573], ["B", 0.4053, 0.9831, 0.4665], ["O", 0.6652, 0.2885, 0.1126], ["O", 0.153, 0.5281, 0.2254], ["O", 0.6652, 0.7084, 0.3583], ["O", 0.4679, 0.7852, 0.6802], ["O", 0.3373, 0.7029, 0.3115], ["B", 0.1209, 0.1038, 0.8789]]}, "structure_after_r2scan": {"lattice_angstrom": [[11.609, -0.48, -0.226], [-0.48, 11.856, -0.279], [-0.226, -0.279, 10.994]], "sites_fractional": [["O", 0.6971, 0.844, 0.2339], ["O", 0.6273, 0.0642, 0.5014], ["O", 0.3105, 0.2359, 0.3201], ["O", 0.6019, 0.1753, 0.9609], ["Al", 0.8705, 0.6503, 0.0171], ["O", 0.2323, 0.2451, 0.991], ["Al", 0.3427, 0.2809, 0.4779], ["O", 0.6802, 0.2885, 0.4548], ["Al", 0.1598, 0.8803, 0.8304], ["O", 0.4049, 0.8712, 0.3928], ["O", 0.9283, 0.3893, 0.8473], ["O", 0.1393, 0.9993, 0.5794], ["B", 0.0539, 0.9207, 0.5917], ["O", 0.004, 0.1756, 0.9201], ["Al", 0.7253, 0.4528, 0.1674], ["O", 0.8454, 0.1812, 0.7102], ["Al", 0.959, 0.2738, 0.764], ["Al", 0.2361, 0.5605, 0.1106], ["Al", 0.736, 0.8781, 0.0912], ["Al", 0.3902, 0.1232, 0.2399], ["B", 0.0856, 0.6562, 0.7382], ["B", 0.6409, 0.0825, 0.6233], ["B", 0.9195, 0.892, 0.7506], ["B", 0.1998, 0.1761, 0.3245], ["O", 0.7162, 0.016, 0.6854], ["Al", 0.0529, 0.0042, 0.234], ["B", 0.6574, 0.2759, 0.9906], ["O", 0.8121, 0.6401, 0.5153], ["Al", 0.9455, 0.5931, 0.5335], ["O", 0.2068, 0.5742, 0.532], ["O", 0.618, 0.4387, 0.5906], ["B", 0.122, 0.7457, 0.0289], ["O", 0.9423, 0.4475, 0.4661], ["O", 0.8471, 0.9863, 0.1164], ["B", 0.6342, 0.7611, 0.2823], ["O", 0.1524, 0.0484, 0.8758], ["B", 0.9717, 0.3445, 0.5135], ["Al", 0.5156, 0.1457, 0.8265], ["O", 0.3424, 0.0751, 0.0981], ["O", 0.8258, 0.5119, 0.0677], ["O", 0.7225, 0.1203, 0.1976], ["O", 0.1142, 0.2339, 0.3725], ["B", 0.1731, 0.6683, 0.4819], ["B", 0.4324, 0.663, 0.2405], ["O", 0.5956, 0.5154, 0.1714], ["O", 0.0707, 0.0837, 0.0926], ["O", 0.9326, 0.2494, 0.4477], ["O", 0.1952, 0.0678, 0.2861], ["O", 0.7934, 0.4545, 0.3098], ["O", 0.4676, 0.4334, 0.0141], ["O", 0.4065, 0.5476, 0.587], ["Al", 0.2162, 0.1027, 0.0252], ["B", 0.0817, 0.4149, 0.2051], ["O", 0.0349, 0.3448, 0.6209], ["O", 0.4011, 0.5686, 0.157], ["O", 0.2651, 0.3931, 0.5331], ["O", 0.1088, 0.3275, 0.1263], ["O", 0.2604, 0.1873, 0.5661], ["O", 0.2292, 0.4466, 0.0061], ["B", 0.8224, 0.0936, 0.1397], ["O", 0.8093, 0.5926, 0.8647], ["B", 0.4814, 0.4177, 0.8921], ["B", 0.2995, 0.5094, 0.5524], ["B", 0.6476, 0.1996, 0.1881], ["O", 0.1671, 0.7213, 0.7844], ["B", 0.0007, 0.1841, 0.3783], ["O", 0.0902, 0.1936, 0.742], ["O", 0.9637, 0.087, 0.3209], ["Al", 0.2688, 0.0585, 0.6494], ["O", 0.5792, 0.1549, 0.6879], ["O", 0.905, 0.0047, 0.766], ["O", 0.5096, 0.9805, 0.8264], ["O", 0.3913, 0.9911, 0.5739], ["O", 0.1367, 0.8513, 0.9797], ["O", 0.3558, 0.1459, 0.776], ["O", 0.49, 0.2857, 0.4893], ["B", 0.4939, 0.5057, 0.1109], ["O", 0.5066, 0.499, 0.8178], ["Al", 0.9876, 0.7938, 0.3713], ["B", 0.1932, 0.342, 0.038], ["B", 0.3361, 0.7735, 0.3972], ["B", 0.3523, 0.264, 0.7973], ["O", 0.4311, 0.0685, 0.3828], ["O", 0.5461, 0.1882, 0.2504], ["O", 0.7735, 0.7578, 0.0021], ["Al", 0.575, 0.1712, 0.4197], ["B", 0.5887, 0.9194, 0.89], ["O", 0.863, 0.71, 0.3251], ["Al", 0.7445, 0.7188, 0.8342], ["O", 0.6246, 0.6615, 0.7094], ["O", 0.6326, 0.9413, 0.0004], ["Al", 0.816, 0.4513, 0.9074], ["O", 0.0491, 0.864, 0.2566], ["O", 0.2774, 0.3346, 0.7616], ["O", 0.0375, 0.8794, 0.7167], ["Al", 0.536, 0.5292, 0.6684], ["B", 0.5661, 0.756, 0.7246], ["O", 0.6923, 0.3596, 0.9208], ["Al", 0.1789, 0.292, 0.6421], ["O", 0.2432, 0.7655, 0.4685], ["O", 0.28, 0.9281, 0.7495], ["B", 0.9001, 0.432, 0.3351], ["O", 0.849, 0.8029, 0.7654], ["O", 0.0565, 0.6732, 0.4536], ["B", 0.8207, 0.0697, 0.7202], ["O", 0.527, 0.7283, 0.2253], ["B", 0.9894, 0.1481, 0.0398], ["O", 0.9771, 0.8729, 0.5082], ["O", 0.005, 0.5937, 0.6827], ["O", 0.9764, 0.396, 0.2576], ["B", 0.605, 0.3471, 0.516], ["O", 0.0141, 0.6879, 0.0257], ["O", 0.2165, 0.6954, 0.0716], ["B", 0.7807, 0.6844, 0.4076], ["Al", 0.4165, 0.909, 0.7053], ["O", 0.6185, 0.8178, 0.8276], ["O", 0.8925, 0.1793, 0.0936], ["O", 0.4601, 0.302, 0.8499], ["B", 0.4102, 0.9758, 0.4504], ["O", 0.6766, 0.2996, 0.1229], ["O", 0.1504, 0.5109, 0.2277], ["O", 0.6663, 0.7026, 0.3815], ["O", 0.474, 0.7857, 0.6638], ["O", 0.3516, 0.6793, 0.3241], ["B", 0.0859, 0.1327, 0.8441]]}, "run_times": ["r²SCAN and HSE06 on the channel in our DFT code, 2 runs (3 to 12 atoms): 24 to 45 s each on 16 vCPUs (AMD EPYC, Intel Xeon).", "melt, quench and vibrations of the glass with PET-MAD, 6 runs (125 atoms): 2,730 to 4,845 s each on 4 vCPUs (AMD EPYC).", "r²SCAN relaxation of the glass in our DFT code, 6 runs (125 atoms): 120 to 436 s each on 16 vCPUs (AMD EPYC, Intel Xeon).", "levels of the glass in our DFT code, once with HSE06 and twice with dielectric-dependent PBE0, 6 runs (125 atoms): 251 to 324 s each on 16 vCPUs (AMD EPYC, Intel Xeon).", "melt and quench of the film with PET-MAD, 16 runs (162 atoms): 988 to 3,281 s each on 4 vCPUs (AMD EPYC, Intel Xeon).", "relaxation of the sheet on the film with PET-MAD and D3, 16 runs (198 atoms): 589 to 755 s each on 4 vCPUs (AMD EPYC).", "r²SCAN+rVV10 relaxation of the stack in our DFT code, 16 runs (198 atoms): 75 to 157 s each on 16 vCPUs (AMD EPYC, Intel Xeon)."]}